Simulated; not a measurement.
{"capacitor": "A film of wurtzite Al₀.₈₆Sc₀.₁₄N (0001), 8 cation planes thick, at the polar bulk's lattice, between Pt(111) electrodes", "model": "It's a periodic stack at 0 K, which starts as one domain with abrupt, coherent interfaces, though the search may move their outermost anions. One slab of the electrode joins the film's top to the next image's bottom, which shorts the capacitor. The cell's area is 60.9 Å², each plane has 7 of the film's cations, and the electrodes are strained onto it. The alloy is one ordered arrangement, with the same composition in every layer, and its rarer cations in zigzag chains of neighbours across the film, so its gap can differ from a random alloy's. Unless a change is named, the film starts stoichiometric, in whole bilayers. Polarisation is counted from the flat, layered form's, so it points to the metal-polar face.", "method": "Plane-wave PAW DFT in VASP 6.6.1 at 520 eV, with 4 irreducible k-points, Gaussian smearing of 0.15 eV and no spin. For each face the learned potential PET-MAD proposed structures, from a basin-hopping search of the registry and the outermost atoms' places, at one orientation of the electrode. Where it found several low ones, they were ranked by three DFT steps each, in a film of 6 cation planes whose middle was held as in the bulk. The whole stack's atoms and its third cell vector were then relaxed in r²SCAN+rVV10, with PET-MAD proposing the steps. Every other method is a single point on that structure. A barrier is the distance from the Fermi level to the film's band edge, extrapolated to its outermost cations along the straight line of the electrostatic potential at its middle's atoms, whose slope is the field. In a polar (001) fluorite that line is fitted with a tail from each face, which falls to 31% a plane, so its field is the one that the middle would have without the faces' distortions. r²SCAN+rVV10's edges are those of a crystal that repeats the film's middle, on a Γ-centred mesh and without spin–orbit coupling. Each other method's edges are those, moved by its difference from r²SCAN+rVV10 in the bulk. r²SCAN+rVV10, PBEsol, LDA and RPBE, whose gaps are too small, are each self-consistent in the whole stack, as is TASK, whose gap is wider. The values with HSE06's edges keep r²SCAN+rVV10's potential and Fermi level in the stack. The polarisation is the Berry phase of the crystal that repeats the middle, and the displacement field adds the electrons' response to the film's field, by PBEsol's optical permittivity. A layer's offset is null where it lacks a fifth or more of the bulk's anions. A contact is a pair within 1.2 times the sum of its covalent radii, and isn't a bond where anions lie between two metals.", "known_errors": "These ideal interfaces miss our marks against measured ones, which are rough, oxidised and full of defects. Our 52 barriers with HSE06's edges are a mean of 0.6 eV (28%) off, counting three that we couldn't calculate as wholly wrong, and their changes between electrodes 0.47 eV (94%), with 71% of signs right. In GaN the Fermi level always came out too near the valence band, by up to 1.2 eV. In our own tests, HSE06 in the whole stack differed from its edges alone by a mean of 0.15 eV, and by up to 0.7 (25%). An electrode twice as thick moved two stacks' barriers by up to 0.07 eV (3%), and Quantum ESPRESSO matched VASP's PBEsol barriers to a mean of 0.01 eV (under 1%). The barriers' changes on switching also miss our mark. Eight are a mean of 0.7 eV (130%) from measured ones, which is worse than guessing no change. SrRuO₃'s screening length on BaTiO₃ is 2.1 and 3.4 times two measured ones. An electrode twice as thick moved two stacks' changes by 0.05 eV (14 and 10%). Faces of nearly the same energy can have very different barriers, and the search can miss a lower one. Between HfO₂, Hf₀.₅Zr₀.₅O₂ and ZrO₂ on one electrode, beyond the usual shift between those films, 30% of the barriers differed by over 0.25 eV (14% of their mean), and the worst by 2.5 eV, which can reverse the change on switching. So such a difference may come from the face that was found, and not from the film or electrode.", "numerical_checks": "The relaxation took 5 DFT points, and left a largest force of 0.020 eV/Å. A single point with spin ended with no moment over 0.05 µB. A finer k-mesh moves PBEsol's barriers by up to 0.005 eV (0.1% of its gap), and the voltage across the film from 0.207 to 0.205 V (by 1%).", "the_film's_bulk": {"lattice": "stress-free", "atoms_in_its_cell": 28, "that_cell's_r²SCAN+rVV10_edges_A": [8.374, 8.395, 4.972], "angles_deg": [90.0, 90.0, 120.0], "gaps_eV": {"r²SCAN+rVV10": 3.91, "PBEsol": 3.4, "LDA": 3.35, "RPBE": 3.53, "TASK": 4.55, "HSE06": 4.85}, "the_polar_phase's_r²SCAN+rVV10_polarisation_across_the_film_uC_per_cm2": 123.4, "its_PBEsol_optical_permittivity": 5.12}, "the_electrodes": {"crystal": "fcc Pt", "face": "Pt(111)", "r²SCAN+rVV10_bulk_a_b_c_A": [3.935, 3.935, 3.935], "principal_strains_to_fit_the_film_percent": [0.6, 0.3], "atomic_planes": 5, "atoms_in_its_first_plane": {"Pt": 9}}, "on_switching": {"about": "The downward state is the upward one inverted. Each polarity has its own lowest interfaces, so these include any change in their bonding or registry, which a real electrode may not follow. The effective screening length is ε₀ times the barrier's change over the displacement field's, and is negative where that bonding outweighs the imperfect screening.", "either_electrode": {"electron_barrier_with_the_polarisation_pointing_away_less_towards_it_eV": {"r²SCAN+rVV10": -0.23, "PBEsol": -0.21, "LDA": -0.18, "RPBE": -0.21, "TASK": -0.25, "the_methods_agree_in_sign": "yes", "PBEsol_on_a_finer_k-mesh": -0.2}, "r²SCAN+rVV10_effective_screening_length_A": -0.008}}, "polarised_upwards": {"outcome": "It stays polar, with 101% of the bulk's polarisation across its middle.", "between_the_outermost_cation_planes_A": 17.48, "barriers_at_the_bottom_and_top_eV": {"HSE06's edges on r²SCAN+rVV10's line-up": {"for_electrons": [2.76, 2.98], "for_holes": [2.12, 1.9]}, "r²SCAN+rVV10": {"for_electrons": [2.43, 2.66], "for_holes": [1.51, 1.28]}, "PBEsol": {"for_electrons": [2.1, 2.31], "for_holes": [1.33, 1.12]}, "LDA": {"for_electrons": [2.07, 2.25], "for_holes": [1.32, 1.13]}, "RPBE": {"for_electrons": [2.19, 2.4], "for_holes": [1.37, 1.17]}, "TASK": {"for_electrons": [2.9, 3.15], "for_holes": [1.69, 1.44]}, "PBEsol_on_a_finer_k-mesh": {"for_electrons": [2.1, 2.31], "for_holes": [1.33, 1.13]}}, "upward_field_in_the_film_MV_per_cm": {"r²SCAN+rVV10": 1.3, "PBEsol": 1.2, "LDA": 1.0, "RPBE": 1.2, "TASK": 1.4}, "r²SCAN+rVV10_in_the_middle": {"upward_polarisation_of_its_structure_at_no_field_uC_per_cm2": 124.1, "upward_displacement_field_uC_per_cm2": 124.7, "strain_across_the_film_percent": 0.0}, "r²SCAN+rVV10_cation_planes_from_the_bottom": {"height_A": [0.0, 2.51, 5.0, 7.49, 9.97, 12.46, 14.95, 17.48], "cations'_offset_above_their_layer's_anions_A": [0.48, 0.56, 0.56, 0.56, 0.56, 0.56, 0.56, 0.61], "that_offset_in_the_bulk_A": [0.56, 0.56, 0.56, 0.56, 0.56, 0.56, 0.56, 0.56], "states_at_the_Fermi_level_per_eV_and_cation": [0.013, 0.0016, 0.0002, 4.2e-05, 0.00011, 0.00047, 0.0058, 0.013], "cations'_mean_Bader_charge_e": [2.32, 2.32, 2.32, 2.32, 2.32, 2.32, 2.32, 2.28]}, "r²SCAN+rVV10_interfaces": {"bottom": {"outermost_cations_to_the_electrode's_first_plane_A": 2.6, "that_plane's_buckling_A": 0.44, "outermost_non-metals'_heights_beyond_those_cations_A": {"N": [0.4, 0.44, 0.48, 0.49, 0.49, 0.53, 0.53]}, "contacts_from_the_film_to_the_electrode": [{"pair": "N–Pt", "per_nm2": 11.5, "shortest_and_mean_A": [2.07, 2.13]}, {"pair": "Sc–Pt", "per_nm2": 6.6, "shortest_and_mean_A": [2.7, 3.28]}, {"pair": "Al–Pt", "per_nm2": 9.9, "shortest_and_mean_A": [2.81, 2.84]}], "Bader_charge_of_the_electrode's_nearer_half_e_per_nm2": 0.97, "outermost_non-metals'_mean_Bader_charges_e": {"N": -1.89}, "search": "PET-MAD relaxed 192 structures, and DFT tried 2. In J/m² over the chosen one they had 0.00, 0.09 in r²SCAN+rVV10, roughly, and 0.00, 0.05 on PET-MAD."}, "top": {"outermost_cations_to_the_electrode's_first_plane_A": 2.38, "that_plane's_buckling_A": 0.16, "outermost_non-metals'_heights_beyond_those_cations_A": {"N": [-0.64, -0.64, -0.63, -0.63, -0.62, -0.62, -0.48]}, "contacts_from_the_film_to_the_electrode": [{"pair": "Al–Pt", "per_nm2": 16.4, "shortest_and_mean_A": [2.48, 2.71]}, {"pair": "Sc–Pt", "per_nm2": 4.9, "shortest_and_mean_A": [2.72, 2.89]}], "Bader_charge_of_the_electrode's_nearer_half_e_per_nm2": -6.16, "outermost_non-metals'_mean_Bader_charges_e": {"N": -2.28}, "search": "Of 192 structures relaxed on PET-MAD, no other was distinct and low enough to try in DFT."}}, "r²SCAN+rVV10_structure": {"formula": "N56Sc8Al48Pt45", "cell_A": [[8.374, 0.0, 0.0], [-4.201, 7.268, 0.0], [1.475, -1.139, 31.639]], "only_these_atoms_are_printed": "those from 0.7 Å inside the outermost cations' planes to 3.7 Å outside", "atoms_x_y_z_A": "Pt -4.18 7.26 -2.91; Pt 0.03 4.84 -2.87; Pt 3.03 4.92 -2.55; Pt 6.96 2.17 -2.54; Pt -2.54 4.72 -2.52; Pt 4.20 2.41 -2.51; Pt 1.21 7.12 -2.51; Pt 1.40 2.66 -2.51; Pt 2.60 0.14 -2.48; N 3.50 5.29 -0.53; N 7.05 1.57 -0.53; N -1.83 4.57 -0.49; N 0.74 6.58 -0.49; N 1.16 3.35 -0.48; N 4.21 2.41 -0.44; N 2.05 0.35 -0.40; Sc 4.16 7.24 -0.21; Al -1.06 6.19 0.01; Al -0.63 3.17 0.02; Al 1.77 5.09 0.02; Al 4.80 4.11 0.05; Al 2.45 2.10 0.06; Al 5.37 1.05 0.06; N 2.45 2.23 16.84; N 5.35 1.03 16.84; N 1.80 5.16 16.85; N -0.58 3.06 16.86; N -1.07 6.11 16.86; N 4.85 4.16 16.86; N 4.05 7.21 17.01; Al 4.23 2.46 17.42; Al 0.66 6.55 17.46; Al -1.72 4.46 17.47; Al 7.12 1.38 17.47; Al 3.57 5.44 17.50; Al 1.19 3.48 17.52; Sc 1.86 0.37 17.55; Pt 0.10 4.53 19.80; Pt 2.91 4.53 19.83; Pt 1.45 6.95 19.85; Pt 5.72 4.53 19.86; Pt 1.47 2.13 19.87; Pt 7.05 2.08 19.87; Pt 4.26 6.95 19.87; Pt 4.28 2.13 19.88; Pt -1.29 6.97 19.96"}}, "run_times": ["r²SCAN+rVV10 relaxation of the film's bulk crystal in VASP (28 atoms): 7,406 s on 32 vCPUs (AMD EPYC).", "r²SCAN+rVV10, PBEsol, LDA, RPBE, TASK band edges of the film's bulk crystal in VASP (28 atoms): 233 s on 32 vCPUs (AMD EPYC).", "HSE06 band edges of the film's bulk crystal in VASP (28 atoms): 884 s on 32 vCPUs (AMD EPYC).", "r²SCAN+rVV10 Berry phases and PBEsol optical permittivity of the film's bulk crystal in VASP (28 atoms): 1,209 s on 32 vCPUs (AMD EPYC).", "r²SCAN+rVV10 relaxation of an electrode's bulk crystal in VASP (4 atoms): 309 s on 16 vCPUs (AMD EPYC).", "search for an interface's structure with the learned potential PET-MAD, 2 runs (101 atoms): 454 to 490 s each on 32 vCPUs (AMD EPYC).", "first relaxation of a capacitor with the learned potential PET-MAD, 3 runs (129 to 157 atoms): 15 to 21 s each on 8 vCPUs (AMD EPYC, Intel Xeon).", "r²SCAN+rVV10 relaxation of a capacitor in VASP, with steps from PET-MAD, 3 runs (129 to 157 atoms): 1,903 to 5,902 s each on 32 vCPUs (AMD EPYC).", "r²SCAN+rVV10 single point of a capacitor in VASP, with Bader charges by critic2 (157 atoms): 1,688 s on 32 vCPUs (Intel Xeon).", "PBEsol, LDA, RPBE single points of a capacitor in VASP (157 atoms): 1,579 s on 32 vCPUs (Intel Xeon).", "PBEsol single point of a capacitor in VASP (157 atoms): 1,388 s on 32 vCPUs (AMD EPYC).", "r²SCAN+rVV10 single point of a capacitor with spin in VASP (157 atoms): 2,817 s on 32 vCPUs (AMD EPYC).", "TASK single point of a capacitor in VASP (157 atoms): 957 s on 32 vCPUs (AMD EPYC).", "r²SCAN+rVV10 band edges and Berry phase of a crystal that repeats the film's middle in VASP (28 atoms): 106 s on 32 vCPUs (AMD EPYC)."]}